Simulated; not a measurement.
{"formula": "Pb2(BO3)Br", "space_group": "P321", "property": "point defect", "of": {"defect": "N on O's site"}, "method": {"name": "HSE06 supercell at one k-point, with the atoms held where r²SCAN left them after a search in PBEsol, and corrected for its size", "program": "VASP 6.6.1, with our DFT code for the band gap and the permittivities, and pydefect 0.10.1 for the correction"}, "notes": ["Charges from +1 to −1 were calculated, in a supercell of 56 atoms whose images lie 10.0 Å apart. There, at one mean-value k-point, away from Γ, VASP relaxed ten defect structures with PBEsol, and then, with r²SCAN, the best at each charge that the defect held. A relaxation stops, often at its first step in the second functional, once it is predicted to gain under 4 meV more in the first or 8 meV in the second, and that gain is counted. One that runs out of steps may have up to 50 meV left. The size correction (after Kumagai and Oba) uses a static permittivity of 10.9 to 14.5 by axis.", "Only the nearest neighbours are listed, so longer bonds may be left out.", "The remaining notes are on the crystal's structure and ground state.", "The gap in r²SCAN is typically 20 to 30% too narrow, by our tests.", "With spin–orbit coupling a gap in r²SCAN is usually too narrow, so it needn't be nearer the real one than the gap without."], "caution": "Some of these results are doubtful; see the notes after them.", "structure": {"cell": {"a": 4.99, "c": 6.79}, "sites": [["Pb", "2d", "1/3", "2/3", 0.21], ["B", "1a", 0, 0, 0], ["O", "3e", 0.7238, 0, 0], ["Br", "1b", 0, 0, 0.5]], "relaxed_in": "r²SCAN", "starting_structure": "a calculated one from the Open Quantum Materials Database"}, "values": {"host_band_gap_eV": 4.29, "stable_charges": [1, 0, -1], "transition_levels": [{"charges": "+1/0", "above_valence_band_eV": 0.55, "below_conduction_band_eV": 3.74}, {"charges": "0/-1", "above_valence_band_eV": 1.53, "below_conduction_band_eV": 2.76}]}, "ground_state": {"method": "r²SCAN", "program": "our DFT code", "energy_above_hull_meV_per_atom": 0, "magnetic_order": "none"}, "notes_on_the_results": {"notes": ["VASP then ran HSE06 on three of the defect's structures and on the perfect cell, with the atoms held. Those are the states that were stable in r²SCAN or might become so, and the hybrid hasn't tested any other charge. The valence-band top is the perfect cell's highest level, moved by r²SCAN's step from its k-point to the true top, and the gap of 4.3 eV is HSE06's by our DFT code. These values leave out spin–orbit coupling, which narrows the ground state's gap by 0.37 eV.", "As the Fermi level rises through the gap, the defect's charge goes from +1 to 0, then −1. (+1/0) lies 0.55 eV above the valence-band top and 3.74 eV below the conduction-band bottom. (0/−1) lies 1.53 eV above the valence-band top and 2.76 eV below the conduction-band bottom.", "Counting from the valence-band top, the study from r²SCAN's energies, in the same gap, has (+1/0) at 0.48 eV; (0/−1) at 1.55 eV.", "At a charge of −1, it has 1 B at 1.41 Å and 2 Pb at 2.22 Å, where O had 1 B at 1.38 Å and 2 Pb at 2.31 Å. At a charge of 0, with one unpaired electron and 80% of the atoms' spin on one N, it has 1 B at 1.44 Å, where O had 1 B at 1.38 Å. At a charge of +1, it has 1 B at 1.45 Å and 1 Pb at 2.11 Å, where O had 1 B at 1.38 Å, and lies 0.5 Å off the site, and one Br atom has moved 1.0 Å towards the defect's site.", "In the study in r²SCAN, the last hole at a charge of +1 is bound hardly more deeply, if at all, than one that traps itself in the perfect crystal, which gains 0.38 eV with its self-interaction avoided. So it may belong or pass to the host, and that charge may not be stable. In such a compound of Pb, HSE06's gap may be too wide as well as too narrow, and the levels' depths err with it."], "on_the_method": {"known_error": "Only two deep acceptors' levels were checked, which were 0.06 and 0.13 eV deeper than measured."}}, "run_times": {"this_property": ["Our DFT code, r²SCAN single point, 2 runs (7 atoms): 6 s (100 k-points) and 17 s (288 k-points) on 4 vCPUs.", "Our DFT code, HSE06 single point with band energies (7 atoms, 36 k-points, bands at 1 k-point): 14 s on 16 vCPUs (AMD EPYC).", "Our DFT code, r²SCAN single point with band energies (7 atoms, 144 k-points, bands at 4 k-points): 11 s on 4 vCPUs (Intel Xeon).", "Our DFT code, r²SCAN DFPT Γ-point phonons, permittivity and Born charges with their ground state (7 atoms, 100 k-points, further k-points of its own for the field's response): 33 s on 16 vCPUs (Intel Xeon).", "pydefect, finite-size charge corrections, 11 runs: 2 to 4 s each on 4 vCPUs (AMD EPYC), summing to 31 s.", "Its runs, timed or not, include those on the perfect crystal, and the semilocal search for the defect's structures."]}}